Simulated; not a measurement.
{"material": "amorphous Ta₅₅Ti₃₈Al₇ oxide", "family": "amorphous high-κ oxides", "design": {"base": "Ta", "second": "Al", "second_percent": 7, "third": "Ti", "third_percent": 38, "fourth": null, "fourth_percent": 0, "nitrogen": 0}, "nominal_atomic_percent": {"Al": 2.16, "O": 69.14, "Ta": 16.98, "Ti": 11.73}, "method": "One cell of this glass, which learned potentials quenched from the melt and DFT then relaxed. One cell's values scatter about the glass's. Springs kept the hot anions from pairing. So fast a quench leaves more disorder than a real glass has, and the composition may really crystallise or unmix. VASP then calculated the cells in r²SCAN+rVV10 at one k-point, without spin. A cell counts as relaxed if no force is over 0.15 eV/Å. A learned potential proposes how the ions follow a strain or a field, and directions in which it slides are pinned. That can leave one cell's modulus a fifth too high. The moduli are Voigt's averages, an upper bound. Neighbours are counted within 1.32 times the cation's usual distance to its three nearest anions, and their means are over the cations. The mean bond length averages each kind of bond's median. The formation energy is from the elements' crystals and molecules, whose runs had their own cutoff and k-meshes, with no correction. The electrons' responses are plain r²SCAN's. The spectrum is of independent electrons on a finer mesh, with the empty bands raised by HSE06's shift. Tauc's line is fitted where α is 30,000 to 200,000 per cm, and no gap is given where it ends well below the cells' lowest transitions. The index is at 633 nm, from ε∞ in a finite field, with that spectrum's dispersion.", "check_against_measurements": {"summary": "Against measurements on dense films and bulk glasses of oxides and oxynitrides, this method's mean error, and its root-mean-square error in a change, were: density 1% low and 5% (45 cases); Young's modulus 18% low and 21% (29 cases); index 1% high and 3% (34 cases); dielectric constant κ 3% low and 37% (76 cases); Tauc gap 13% low and 23% (31 cases, and 1 with no value). Over amorphous materials of all sorts, they were 1% high and 2% for 50 bond lengths, and 1% high and 13% for 53 coordination numbers. No formation energy or thermal conductivity was compared.", "properties": {"density": {"bar": "met", "least_change_taken_as_resolved": "12%"}, "Young's modulus": {"bar": "missed, with an error in a change of 21% (23% among films), against a bar of 11% and 64% for predicting no change", "least_change_taken_as_resolved": "26%"}, "refractive index": {"bar": "missed, with an error in a change of 4.1% among films, against a bar of 3.5% and 19% for predicting no change", "least_change_taken_as_resolved": "7%"}, "dielectric constant κ": {"bar": "missed, with an error in a change of 37% (45% among films), against a bar of 15% and 90% for predicting no change", "least_change_taken_as_resolved": "57%"}, "Tauc gap": {"bar": "missed, with an error in a change of 23%, against a bar of 9% and 39% for predicting no change", "least_change_taken_as_resolved": "26%"}, "mean bond length": {"bar": "missed, with an error in a change of 2.7% among films, against a bar of 2% and 22% for predicting no change", "least_change_taken_as_resolved": "4%"}, "mean coordination number": {"bar": "missed, with an error in a change of 13% (15% among films), against a bar of 10% and 69% for predicting no change", "least_change_taken_as_resolved": "17%"}}}, "atoms_in_the_cell": {"Al": 2, "O": 67, "Ta": 16, "Ti": 12}, "density_g_per_cm3": 6.31, "youngs_modulus_gpa": 96.455, "mean_coordination": 5.567, "mean_bond_length_angstrom": 1.94, "formation_energy_ev_per_atom": -3.133, "bulk_modulus_gpa": 77.416, "shear_modulus_gpa": 37.318, "failures": [], "structure_from_the_learned_potential": {"cubic_cell_side_angstrom": 10.658, "positions_angstrom": {"Al": [[5.262, 6.899, 8.766], [2.498, 7.045, 5.928]], "O": [[5.243, 6.718, 10.619], [1.026, 7.378, 2.808], [7.807, 10.402, 8.664], [1.087, 2.402, 3.453], [3.243, 2.945, 5.323], [8.29, 3.196, 3.106], [5.91, 3.965, 0.41], [3.683, 1.705, 10.548], [3.932, 2.794, 7.759], [9.127, 1.077, 6.949], [3.244, 8.544, 6.639], [5.337, 8.73, 8.051], [3.403, 6.953, 4.374], [3.391, 4.391, 9.885], [4.334, 9.441, 4.124], [9.558, 1.306, 4.055], [1.117, 2.64, 10.378], [4.14, 0.439, 5.944], [2.779, 0.196, 8.177], [6.781, 9.076, 0.394], [9.509, 8.401, 8.489], [8.842, 2.294, 0.302], [0.804, 7.264, 5.439], [1.767, 8.804, 9.53], [5.761, 7.571, 5.482], [2.998, 5.51, 6.654], [5.606, 0.749, 8.109], [6.724, 10.124, 6.099], [0.455, 5.249, 9.844], [7.327, 5.685, 4.082], [4.723, 10.3, 1.728], [7.077, 6.803, 8.668], [6.233, 1.111, 0.006], [1.077, 6.857, 7.916], [9.772, 3.187, 8.492], [10.404, 9.481, 6.471], [5.403, 5.239, 7.961], [10.656, 0.105, 9.413], [9.926, 3.634, 5.566], [8.259, 4.589, 9.976], [0.348, 7.64, 0.314], [9.382, 9.768, 1.037], [9.206, 5.747, 7.366], [7.03, 2.898, 8.461], [7.337, 4.457, 6.392], [4.396, 9.392, 10.157], [2.613, 6.096, 0.795], [1.523, 2.734, 7.805], [6.909, 1.906, 5.408], [1.012, 1.197, 6.029], [6.026, 2.021, 2.593], [3.352, 1.283, 2.875], [3.873, 3.529, 1.913], [4.994, 4.812, 4.954], [8.979, 7.155, 5.415], [6.269, 7.988, 2.646], [3.323, 8.306, 1.95], [8.812, 7.44, 2.304], [7.509, 10.431, 3.045], [3.431, 7.124, 8.934], [9.78, 9.212, 3.908], [9.931, 5.33, 3.862], [1.627, 10.238, 1.428], [4.645, 6.097, 2.316], [2.097, 4.85, 3.363], [10.404, 3.987, 1.66], [1.657, 10.148, 4.102]], "Ta": [[2.844, 1.477, 6.784], [10.213, 7.427, 7.025], [6.049, 10.186, 9.442], [0.034, 10.587, 4.834], [10.236, 3.655, 10.392], [10.05, 7.309, 3.691], [1.643, 6.732, 9.894], [0.432, 9.564, 0.242], [4.978, 9.305, 5.854], [5.601, 6.337, 4.065], [5.085, 8.193, 1.199], [10.118, 3.451, 3.418], [7.532, 5.086, 8.238], [2.808, 3.119, 3.503], [7.171, 2.804, 10.307], [7.461, 1.553, 3.664]], "Ti": [[10.462, 2.561, 7.017], [3.076, 10.035, 2.833], [4.643, 1.448, 1.439], [2.627, 6.549, 2.752], [7.121, 0.983, 7.018], [7.961, 9.048, 1.929], [8.604, 5.241, 5.436], [9.586, 10.198, 8.121], [3.296, 9.052, 8.569], [2.743, 2.784, 9.451], [4.301, 4.385, 6.649], [4.352, 4.929, 0.714]]}}, "structure_relaxed_by_dft": {"cubic_cell_side_angstrom": 10.654, "positions_angstrom": {"Al": [[5.261, 6.896, 8.77], [2.489, 7.041, 5.92]], "O": [[5.218, 6.734, 10.624], [1.031, 7.391, 2.821], [7.808, 10.406, 8.658], [1.079, 2.366, 3.448], [3.245, 2.927, 5.318], [8.293, 3.228, 3.103], [5.89, 3.999, 0.4], [3.706, 1.699, 10.522], [3.941, 2.793, 7.757], [9.138, 1.083, 6.917], [3.244, 8.526, 6.636], [5.333, 8.73, 8.036], [3.407, 6.933, 4.374], [3.351, 4.405, 9.865], [4.31, 9.427, 4.14], [9.535, 1.324, 4.042], [1.124, 2.613, 10.365], [4.177, 0.442, 5.94], [2.796, 0.189, 8.172], [6.789, 9.097, 0.409], [9.517, 8.407, 8.509], [8.857, 2.267, 0.306], [0.794, 7.269, 5.434], [1.775, 8.797, 9.531], [5.77, 7.566, 5.486], [2.972, 5.495, 6.643], [5.622, 0.759, 8.094], [6.754, 10.112, 6.096], [0.459, 5.236, 9.846], [7.32, 5.684, 4.081], [4.714, 10.291, 1.725], [7.078, 6.791, 8.696], [6.232, 1.124, 10.654], [1.071, 6.861, 7.918], [9.768, 3.21, 8.477], [10.397, 9.475, 6.468], [5.404, 5.249, 7.945], [0.011, 0.113, 9.394], [9.933, 3.649, 5.557], [8.279, 4.579, 10.001], [0.356, 7.631, 0.32], [9.384, 9.781, 1.042], [9.203, 5.749, 7.378], [7.031, 2.913, 8.491], [7.342, 4.443, 6.396], [4.406, 9.387, 10.142], [2.601, 6.085, 0.818], [1.532, 2.734, 7.794], [6.878, 1.917, 5.392], [1.023, 1.187, 6.039], [6.054, 2.046, 2.527], [3.365, 1.272, 2.883], [3.84, 3.508, 1.89], [4.994, 4.804, 4.964], [8.964, 7.16, 5.422], [6.237, 7.963, 2.654], [3.331, 8.283, 1.968], [8.803, 7.439, 2.305], [7.497, 10.438, 3.059], [3.433, 7.115, 8.932], [9.756, 9.228, 3.911], [9.921, 5.349, 3.854], [1.636, 10.22, 1.42], [4.617, 6.028, 2.334], [2.051, 4.828, 3.382], [10.416, 3.995, 1.652], [1.642, 10.136, 4.098]], "Ta": [[2.861, 1.475, 6.772], [10.202, 7.432, 7.023], [6.064, 10.211, 9.462], [0.025, 10.603, 4.834], [10.236, 3.636, 10.403], [10.047, 7.323, 3.701], [1.643, 6.717, 9.887], [0.435, 9.559, 0.233], [4.992, 9.295, 5.875], [5.593, 6.344, 4.053], [5.076, 8.226, 1.19], [10.129, 3.464, 3.421], [7.545, 5.076, 8.246], [2.799, 3.099, 3.496], [7.178, 2.826, 10.338], [7.466, 1.573, 3.654]], "Ti": [[10.465, 2.569, 7.013], [3.085, 10.009, 2.853], [4.634, 1.464, 1.437], [2.61, 6.519, 2.755], [7.117, 0.986, 6.996], [7.976, 9.052, 1.942], [8.591, 5.239, 5.426], [9.584, 10.201, 8.113], [3.291, 9.045, 8.562], [2.746, 2.784, 9.439], [4.295, 4.391, 6.645], [4.332, 4.931, 0.715]]}}, "run_times": ["melt and quench on the learned potential PET-MAD-S 1.6 (with VASP's single points, to correct its pressure), 6 runs (97 to 104 atoms): 6,047 to 9,669 s each on 4 vCPUs (AMD EPYC).", "r²SCAN+rVV10 relaxation in VASP, 6 runs (97 to 104 atoms): 645 to 2,623 s each on 16 vCPUs (AMD EPYC, Intel Xeon).", "r²SCAN response to a field in VASP, 4 runs (97 to 104 atoms): 1,013 to 2,312 s each on 16 vCPUs (AMD EPYC, Intel Xeon).", "r²SCAN+rVV10 force constants in VASP, 4 runs (97 to 104 atoms): 468 to 2,257 s each on 16 vCPUs (AMD EPYC, Intel Xeon).", "r²SCAN+rVV10 elastic constants in VASP, 6 runs (97 to 104 atoms): 809 to 1,967 s each on 16 vCPUs (AMD EPYC, Intel Xeon).", "HSE06 levels in VASP, 4 runs (97 to 104 atoms): 293 to 406 s each on 16 vCPUs (AMD EPYC).", "r²SCAN optical spectrum in VASP, 4 runs (97 to 104 atoms): 531 to 1,377 s each on 16 vCPUs (AMD EPYC, Intel Xeon)."]}